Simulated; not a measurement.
{"formula": "Li2Ba3UO6", "space_group": "C2/m", "property": "band gap", "method": {"name": "HSE06, without phonons or spin–orbit coupling", "program": "dft", "known_error": "In our tests HSE06 left no gap in two magnets that are measured to have one of about 1 eV or more."}, "notes": ["The calculation keeps the crystal's symmetry, so it could miss a gap that needs orbitals or charges to order, or atoms to pair.", "The remaining notes are on the crystal's structure and ground state.", "The ground state's moments on uranium are the spins alone, without the orbital moments that spin–orbit coupling brings. The real moments on uranium, and their order, may be quite different, or they may vanish.", "r²SCAN+U can choose the wrong magnetic order, or give one to a crystal that really has none."], "caution": "Some of these results are doubtful; see the notes after them.", "structure": {"cell": {"a": 10.452, "b": 6.013, "c": 7.126, "beta": 90.36}, "sites": [["Li", "4i", 0.3362, 0, 0.2287], ["Ba", "2a", 0, 0, 0], ["Ba", "4i", 0.3358, 0, 0.6433], ["U", "2c", 0, 0, 0.5], ["O", "4i", 0.1744, 0, 0.3415], ["O", "8j", 0.0715, 0.2497, 0.6902]], "relaxed_in": "r²SCAN+U (U = 1 eV on uranium)", "starting_structure": "a calculated one from the Alexandria database"}, "values": {"band_gap_eV": 0.0, "sizes_of_the_largest_moments_within_atomic_spheres_μB": {"U": 0.88}}, "ground_state": {"method": "r²SCAN+U", "program": "dft", "energy_above_hull_meV_per_atom": 56, "band_gap_eV": 0.0, "band_gap_with_spin_orbit_eV": 0.0, "magnetic_order": "antiferromagnetic"}, "notes_on_the_results": {"notes": ["HSE06's run for the gap ends with other moments than the ground state's: the net moment per formula unit goes from 0.00 to 0.40 μB.", "The remaining notes are on the crystal's structure and ground state.", "The crystal's relaxation began in space group P-3m1 with 12 atoms in the primitive cell, and didn't keep that symmetry.", "The crystal comes out as a metal with its U, which suits insulators: a U favours moments, and an order of charges or orbitals that would open a gap can be missed."]}, "run_times": {"this_property": ["HSE06 single point with band energies, with its SCF unconverged (24 atoms, 45 k-points, bands at 5 k-points, spin-polarised): 3.5 min on 32 vCPUs (Intel Xeon).", "HSE06 single point with band energies, 2 runs (24 atoms, 45 k-points, bands at 5 k-points, spin-polarised): 10 to 22 min each on 32 vCPUs (Intel Xeon).", "PBEsol+U single point, 3 runs (24 atoms, 9 k-points, spin-polarised): 50 to 60 s each on 4 vCPUs (Intel Xeon), summing to 2.7 min.", "PBEsol+U single point (24 atoms, 9 k-points, spin-polarised): 29 s on 16 vCPUs (Intel Xeon).", "PBEsol+U search for the lowest filling of the orbitals (24 atoms, 9 k-points, spin-polarised, light settings): 96 s on 4 vCPUs (Intel Xeon).", "Together these used 20 vCPU-hours."]}}